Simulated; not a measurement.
{"formula": "BaYCoMnO5", "space_group": "Cm", "property": "magnetic ground state among collinear orders", "method": {"name": "r²SCAN+U (U = 2.3 eV on Co and 1.7 eV on Mn)", "program": "dft", "known_error": "On oxides and halides with a U in our tests, it told rightly whether a magnet has a net moment or is an antiferromagnet in 158 of 184, missed measured ordered moments by 0.3 μB on average, and gave an order to 10 of 11 that really have none. Its competing phases and elements may have used one too. Put on one zero, their energies agreed within 0.13 meV per atom in nine of ten, but about one magnetic run in fifty ended in another state."}, "notes": ["The moments are spins alone, and a site's is that within a sphere whose radius is about 0.4 of its atom's shortest bond.", "A label such as O1 counts that element's sites, in the structure's order.", "The polarisation is averaged over about 0.1 eV.", "Moments that are too large can reverse the polarisation's sign, as they do in iron.", "With a U, an order of the d orbitals can distort a crystal far more than it really does."], "caution": "Some of these results are doubtful; see the notes after them.", "structure": {"cell": {"a": 5.522, "b": 5.503, "c": 7.591, "beta": 90.04}, "sites": [["Ba", "2a", 0, 0, 0], ["Y", "2a", 0.004, 0, 0.5176], ["Co", "2a", 0.5017, 0, 0.7463], ["Mn", "2a", 0.5031, 0, 0.2763], ["O", "2a", 0.5051, 0, 0.0122], ["O", "4b", 0.2533, 0.25, 0.3235], ["O", "4b", 0.2548, 0.2496, 0.6945]], "relaxed_in": "r²SCAN+U (U = 2.3 eV on Co and 1.7 eV on Mn)", "starting_structure": "a calculated one from the Materials Project"}, "values": {"magnetic_order": "ferrimagnetic", "kind_of_order_is_decided_in_this_method": false, "net_moment_μB_per_formula_unit": 1.54, "magnetisation_T": 0.16, "site_moments_μB": {"Co": -2.34, "Mn": 3.52, "O1": 0.03}, "spin_polarisation_at_fermi_level_percent": 38, "list_of_orders": [{"order": "the ground state's order (spins opposed in all of the Co–Mn pairs at 3.60 Å, none of the Co–Co pairs at 3.90 Å, none of the Mn–Mn pairs at 3.90 Å and all of the Co–Mn pairs at 4.05 Å)", "energy_meV_per_magnetic_atom": -51}, {"order": "spins opposed in none of the Co–Mn pairs at 3.60 Å, none of the Co–Co pairs at 3.90 Å, none of the Mn–Mn pairs at 3.90 Å and all of the Co–Mn pairs at 4.05 Å", "energy_meV_per_magnetic_atom": -35}, {"order": "spins opposed in all of the Co–Mn pairs at 3.60 Å, none of the Co–Co pairs at 3.90 Å, none of the Mn–Mn pairs at 3.90 Å and none of the Co–Mn pairs at 4.05 Å", "energy_meV_per_magnetic_atom": -16.6}, {"order": "parallel spins", "energy_meV_per_magnetic_atom": 0}, {"order": "spins opposed in none of the Co–Mn pairs at 3.60 Å, all of the Co–Co pairs at 3.90 Å, all of the Mn–Mn pairs at 3.90 Å and all of the Co–Mn pairs at 4.05 Å", "energy_meV_per_magnetic_atom": 64}]}, "ground_state": {"method": "r²SCAN+U", "program": "dft", "energy_above_hull_meV_per_atom": 39}, "notes_on_the_results": {"notes": ["By their coarse meshes of k-points, the list's energies can be several meV off.", "The crystal's structure is within 0.1 Å of space group P4mm.", "The crystal's relaxation began in space group Pm with 18 atoms in the primitive cell, and ended within 0.03 Å of the higher symmetry of space group Cm.", "Another structure of this formula, one from the Materials Project in space group P4/nmm, lies 30 meV per atom below the crystal.", "Spins are opposed in all of the Co–Mn pairs at 3.57 Å and in none of the Co–Co pairs at 3.90 Å. The pairs that O bridges at over 140° are Co–O–Co at 3.90 Å (157 to 158°), all parallel; Mn–O–Mn at 3.90 Å (159 to 160°), all parallel; and Co–O–Mn at 4.02 Å (179°), all opposed.", "This is the lowest state found from 18 collinear starts. The list's distances and energies, per Co or Mn atom, are from rougher runs with fewer k-points, on the structure relaxed from parallel spins. With the two compared states relaxed and with the full k-points, this state lies 53 meV per Co or Mn atom below parallel spins. The list leaves out further states, from −12.6 up.", "The electrons with a U may settle in several states, and this is the lowest that a search found in this cell. The orbitals with a U have less symmetry than the starting structure, and the atoms were free to follow. A run that starts from free atoms' orbitals, with high parallel spins, ends instead in another metallic state. That lies 3 meV per atom above the lowest state that a search of the orbitals finds, with both on a starting guess that a learned potential had relaxed and DFT hadn't.", "The crystal comes out as a metal with its U, which suits insulators: a U favours moments, and an order of charges or orbitals that would open a gap can be missed."]}}